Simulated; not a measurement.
{"formula": "NdRe4Si2", "space_group": "Pnnm", "property": "electron–phonon coupling and superconductivity", "method": {"name": "Harmonic phonons and their coupling to the electrons by linear response in PBEsol, without spin–orbit coupling, and then the isotropic Eliashberg equations, with an assumed μ* of 0.13, the conventional value (arXiv:cond-mat/9604124), which we take at the phonons' root mean square energy", "program": "our DFT code", "known_error": "In our tests on 33 superconductors, which were without spin–orbit coupling, it missed the measured transition temperatures by a factor of about two on average, and 19 values of λ that are inferred from experiment by a factor of 1.4, but no crystal in those tests has 4f moments."}, "notes": ["The mesh of phonons stands for a supercell 11 Å wide. The electrons' smearing of 0.4 eV, with which the phonons were calculated, can hide a weak charge-density wave. For the sums over the Fermi surface, the phonons and their coupling were interpolated onto a much denser mesh.", "The 4f moments of Nd, which would break the pairs and could remove any transition, are left out. Spin–orbit coupling is left out, which may matter with Re.", "Our own script gets the gap at 0 K, which is Δ and not 2Δ, from the isotropic transition by Mitrović's fit, the coherence length from that gap, and the penetration depth from λ and the plasma energy, as means over directions for a crystal without defects.", "It's in PBEsol since our DFT code's linear response in r²SCAN, as we've set it up, could have outlasted the time that we give a run.", "The remaining notes are on the crystal's structure and ground state.", "Nd is calculated as trivalent, with its 4f electrons held in the core, so their moment and levels are left out. Its PAW file is pslibrary's, regenerated with an added f projector that was set by agreement with VASP.", "The ground state's values with spin–orbit coupling are our DFT code's without it, plus the changes that VASP finds in r²SCAN, since our DFT code can't add it with our PAW files that hold 4f electrons in the core."], "caution": "Some of these results are doubtful; see the notes after them.", "values": {"electron_phonon_coupling_lambda": 0.47, "lambda_by_the_element_that_moves": {"Nd": 0.08, "Re": 0.34, "Si": 0.05}, "three_lowest_branches_share_of_lambda_percent": 12, "most_strongly_coupled_share_of_the_zone_that_gives_half_of_lambda_percent": 39, "superconducting_temperature_without_4f_moments_K": 0.77, "superconducting_temperature_at_other_mu_star_without_4f_moments_K": {"0.10": 1.4, "0.16": 0.36}, "superconducting_temperature_anisotropic_without_4f_moments_K": 0.89, "superconducting_temperature_by_mcmillans_formula_without_4f_moments_K": 0.89, "superconducting_temperature_by_allen_and_dynes_formula_without_4f_moments_K": 0.91, "superconducting_gap_without_4f_moments_meV": 0.12, "london_penetration_depth_without_4f_moments_nm": 90, "coherence_length_without_4f_moments_nm": 380, "sommerfeld_coefficient_with_phonon_enhancement_mJ_per_K2_per_mol_of_formula_units": 11, "states_of_both_spins_at_fermi_level_per_eV_per_atom": 0.45, "plasma_energy_eV": 2.7, "root_mean_square_fermi_speed_1e6_m_per_s": 0.31, "coupling_weighted_logarithmic_mean_phonon_energy_meV": 15, "coupling_weighted_root_mean_square_phonon_energy_meV": 20, "lambda_times_mean_square_phonon_energy_meV2": 180, "phonon_energy_below_which_half_of_lambda_lies_meV": 15, "highest_phonon_energy_meV": 54}, "structure": {"cell": {"a": 7.265, "b": 15.501, "c": 4.168}, "sites": [["Nd", "4g", 0.0816, 0.1179, 0], ["Re", "4g", 0.0637, 0.581, 0], ["Re", "4g", 0.2315, 0.3198, 0], ["Re", "4g", 0.3645, 0.9474, 0], ["Re", "4g", 0.4942, 0.207, 0], ["Si", "4g", 0.2026, 0.7261, 0], ["Si", "4g", 0.325, 0.4746, 0]], "relaxed_in": "r²SCAN", "starting_structure": "a calculated one from the Materials Project"}, "ground_state": {"method": "r²SCAN", "program": "our DFT code", "energy_above_hull_meV_per_atom": 0, "magnetic_order_without_4f_moments": "none"}, "notes_on_the_results": {"notes": ["The values aren't for the structure given, but for the one to which it relaxes again in PBEsol, where its volume is 1.8% smaller.", "The anisotropic transition temperature is from equations that let the gap vary over the Fermi surface, and follow the density of states away from the Fermi level. At a quarter of that temperature, the middle 90% of the states at the Fermi level have gaps of 0.094 to 0.172 meV, a spread of 61% of their mean. With a transition under 1 K, that spread is unsure, and isn't among the values.", "With an eighth of the points on the mesh for the Fermi surface, λ comes out 1% higher, and the transition within 0.1 K. The full mesh's density of states is within 3% of the converged one. The phonons' own mesh wasn't refined. At q = (0, 0.5, 0), q = (0, 0.5, 0.5), q = (0.5, 0, 0), q = (0.5, 0, 0.5), q = (0.5, 0.5, 0) and q = (0.5, 0.5, 0.5) in the reciprocal axes of the cell that is given, where a distortion would double the primitive cell, the phonons are merely interpolated, so an instability there could be missed."]}, "run_times": {"this_property": ["Our DFT code, PBEsol single point (28 atoms, 24 k-points): 22 s on 4 vCPUs (Intel Xeon).", "Our DFT code, PBEsol single point (28 atoms, 216 k-points): 19 s on 16 vCPUs (Intel Xeon).", "Our DFT code, PBEsol relaxation (28 atoms, 84 k-points, 8 steps): 2.2 min on 16 vCPUs (Intel Xeon).", "Our DFT code, PBEsol DFPT electron–phonon coupling with its ground state, Boltzmann resistivity and Eliashberg equations (28 atoms, 108 k-points, 4-point q-mesh, 2,048-point fine k- and q-mesh): 3.3 h on 60 vCPUs (Intel Xeon).", "Together these used 200 vCPU-hours."]}}